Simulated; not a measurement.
{"formula": "LaMg2Pt", "space_group": "Cmcm", "property": "Bader charges", "method": {"name": "r²SCAN, with Bader's analysis of the density", "program": "our DFT code", "known_error": "In our tests on over 100 crystals, our DFT code's and VASP's mean charges of an element differed by 0.01 e in the median, and by about 0.3 e at most, in perchlorates, where our DFT code's match a calculation with all the electrons."}, "notes": ["A Bader charge is not an oxidation state: in a salt it's usually smaller, and in an alloy it also counts how the atoms share the space.", "Our own script averages the atoms' charges, and gives any maximum of the density on a bond between two like atoms of a non-metal or metalloid to those atoms.", "Electrons between the atoms, as in an electride, count as an atom's unless the density has a maximum there.", "The values leave out spin–orbit coupling."], "values": {"mean_charges_e": {"La": 1.23, "Mg": 1.03, "Pt": -3.28}, "mean_basin_volumes_Å3": {"La": 26.1, "Mg": 12.2, "Pt": 43.3}}, "structure": {"cell": {"a": 4.31, "b": 10.463, "c": 8.325}, "sites": [["La", "4c", 0, 0.0602, 0.25], ["Mg", "8f", 0, 0.3436, 0.0549], ["Pt", "4c", 0, 0.7745, 0.25]], "relaxed_in": "r²SCAN", "starting_structure": "a calculated one from the Open Quantum Materials Database"}, "ground_state": {"method": "r²SCAN", "program": "our DFT code", "energy_above_hull_meV_per_atom": 0, "magnetic_order": "none"}, "run_times": {"this_property": ["Our DFT code, r²SCAN single point with Bader charges (8 atoms, 480 k-points): 27 s on 4 vCPUs (AMD EPYC)."]}}